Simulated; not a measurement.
{"formula": "PbCdOF2", "space_group": "Cmcm", "property": "electric field gradients and quadrupole couplings", "method": {"name": "r²SCAN+rVV10", "program": "dft", "known_error": "In our tests on 74 crystals, 83 quadrupole couplings of various elements lay typically 10% from the measured ones, and within 25% four times in five, though small ones can be far off."}, "notes": ["The gradients are for atoms at rest. Vzz is the tensor's principal value of largest size. A coupling is the size of eQVzz/h, for the isotope's tabulated quadrupole moment Q (Stone, IAEA, INDC(NDS)-0833, 2021).", "Spin–orbit coupling is left out, which can move the gradients at and beside Pb. In our tests it moved some heavy elements' by next to nothing, and Bi's in Bi₂Se₃ by over half.", "We haven't compared a gradient at Pb with measurement, so the known error doesn't cover it.", "The remaining notes are on the crystal's structure and ground state.", "The gap of an oxide of Zn, Cd, In or tetravalent Sn in r²SCAN+rVV10 is often half the real one."], "values": {"sites": {"Pb": {"Vzz_1e21_V_per_m2": 31.5, "asymmetry": 0.4}, "Cd": {"Vzz_1e21_V_per_m2": -18.1, "asymmetry": 0.44}, "O": {"Vzz_1e21_V_per_m2": 1.72, "asymmetry": 0.6, "Vzz_axis": "along c", "isotope": "17O", "quadrupole_coupling_size_MHz": 1.06, "highest_NQR_line_MHz": 0.301}, "F": {"Vzz_1e21_V_per_m2": -1.6, "asymmetry": 0.41}}}, "structure": {"cell": {"a": 3.593, "b": 10.961, "c": 7.83}, "sites": [["Pb", "4c", 0, 0.2793, 0.25], ["Cd", "4a", 0, 0, 0], ["O", "4c", 0, 0.9145, 0.25], ["F", "8f", 0, 0.3643, 0.5403]], "relaxed_in": "r²SCAN+rVV10", "starting_structure": "a calculated one from the Alexandria database"}, "ground_state": {"method": "r²SCAN+rVV10", "program": "dft", "energy_above_hull_meV_per_atom": 14, "magnetic_order": "none"}, "notes_on_the_results": {"notes": ["By Löwdin's projections, O's p orbital along the axis of Vzz holds 1.72 electrons, and the two across it 1.71 each on average. These counts move charge from anions to cations, so they compare only between sites with like neighbours, and to about 0.03 electron. In our tests an imbalance of under 0.2 electron followed the gradient poorly."]}, "run_times": {"this_property": ["r²SCAN+rVV10 single point with electric field gradients (10 atoms, 288 k-points): 16 s on 4 vCPUs (Intel Xeon).", "r²SCAN+rVV10 single point (10 atoms, 288 k-points): 27 s on 4 vCPUs (Intel Xeon).", "Together these used 2.9 vCPU-minutes."]}}